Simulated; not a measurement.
{"formula": "Ba3BiPu2O9", "space_group": "Cm", "property": "altermagnetism and spin splitting", "method": {"name": "r²SCAN+U (U = 1 eV on Pu)", "program": "dft", "known_error": "Its classing of a given order agreed with a second analysis for all 137 antiferromagnets in our tests, so it is as sure as the calculated order and structure."}, "notes": ["The values leave out spin–orbit coupling.", "The remaining notes are on the crystal's structure and ground state.", "The moments on plutonium are the spins alone, without the orbital moment, which opposes the spin and is usually as large or larger. The real moments on plutonium, and their order, may be quite different, or they may vanish.", "With spin–orbit coupling a gap in r²SCAN+U is usually too narrow, so it needn't be nearer the real one than the gap without.", "r²SCAN+U can choose the wrong magnetic order, or give one to a crystal that really has none.", "With a U, an order of the f orbitals can distort a crystal far more than it really does."], "caution": "The crystal's structure or ground state is in some doubt; see the notes after the results.", "values": {"is_altermagnet": false, "largest_spin_moment_within_a_sphere_μB": 3.52}, "structure": {"cell": {"a": 10.721, "b": 6.187, "c": 7.734, "beta": 90.02}, "sites": [["Ba", "2a", 0, 0, 0], ["Ba", "2a", 0.3273, 0, 0.6518], ["Ba", "2a", 0.6579, 0, 0.3327], ["Bi", "2a", 0.0082, 0, 0.4888], ["Pu", "2a", 0.3313, 0, 0.1545], ["Pu", "2a", 0.6619, 0, 0.8347], ["O", "2a", 0.1869, 0, 0.3565], ["O", "2a", 0.4737, 0, 0.9384], ["O", "2a", 0.84, 0, 0.7299], ["O", "4b", 0.1096, 0.2579, 0.6525], ["O", "4b", 0.2159, 0.2545, 0.0221], ["O", "4b", 0.4431, 0.2402, 0.2932]], "relaxed_in": "r²SCAN+U (U = 1 eV on Pu)", "starting_structure": "a calculated one from the Alexandria database"}, "ground_state": {"method": "r²SCAN+U", "program": "dft", "energy_above_hull_meV_per_atom": 19, "magnetic_order": "antiferromagnetic"}, "notes_on_the_results": {"notes": ["In the calculated order, spins are parallel out to 4.32 Å, and opposed in all of the Pu1–Pu2 pairs at 4.36 Å and in 2/3 of the Pu1–Pu1 pairs at 6.19 Å. An element's sites are numbered as they come in the structure. The real crystal's pattern can be another.", "It isn't an altermagnet, since a translation takes one spin's atoms to the other's, which makes the two spins' bands the same at every k-point. None of the orders that were searched is one.", "The remaining notes are on the crystal's structure and ground state.", "The crystal's relaxation began in space group P-3m1 with 15 atoms in the primitive cell, and didn't keep that symmetry.", "The ground state's band edges weren't searched for again with spin–orbit coupling, so its gap with that may be too wide."]}}